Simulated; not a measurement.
{"formula": "CsMgAsCl6", "space_group": "P312", "property": "Bader charges", "method": {"name": "r²SCAN+rVV10, with Bader's analysis of the density", "program": "our DFT code", "known_error": "In our tests on over 100 crystals, our DFT code's and VASP's mean charges of an element differed by 0.01 e in the median, and by about 0.3 e at most, in perchlorates, where our DFT code's match a calculation with all the electrons."}, "notes": ["A Bader charge is not an oxidation state: in a salt it's usually smaller, and in an alloy it also counts how the atoms share the space.", "Our own script averages the atoms' charges, and gives any maximum of the density on a bond between two like atoms of a non-metal or metalloid to those atoms.", "The remaining notes are on the crystal's structure and ground state.", "The gap of a halide in r²SCAN+rVV10 is typically 25 to 35% too narrow, by our tests."], "structure": {"cell": {"a": 6.45, "c": 7.801}, "sites": [["Cs", "1a", 0, 0, 0], ["Mg", "1d", "1/3", "2/3", 0.5], ["As", "1f", "2/3", "1/3", 0.5], ["Cl", "6l", 0.3668, -0.0007, 0.6834]], "relaxed_in": "r²SCAN+rVV10", "starting_structure": "a calculated one from the Alexandria database"}, "values": {"mean_charges_e": {"Cs": 0.9, "Mg": 1.74, "As": 1.38, "Cl": -0.67}, "mean_basin_volumes_Å3": {"Cs": 38.6, "Mg": 5.5, "As": 13.9, "Cl": 32.1}}, "ground_state": {"method": "r²SCAN+rVV10", "program": "our DFT code", "energy_above_hull_meV_per_atom": 75, "magnetic_order": "none"}, "notes_on_the_results": {"notes": ["The basins leave out 11% of the cell, where the density is under 0.001 electrons per bohr³."]}, "run_times": {"this_property": ["Our DFT code, r²SCAN+rVV10 single point with Bader charges (9 atoms, 180 k-points): 33 s on 4 vCPUs (Intel Xeon)."]}}